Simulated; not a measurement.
{"formula": "C20H14N2O2", "space_group": "P-1", "property": "point defect", "of": {"defect": "O vacancy", "site": ["O", "2i", 0.4048, 0.9165, 0.674]}, "method": {"name": "r²SCAN+rVV10 supercell at one k-point, searched from several starting structures in PBEsol, corrected for its size, and set against HSE06's band edges", "program": "VASP 6.6.1, with our DFT code for the band edges and the permittivity, and pydefect 0.10.1 for the correction", "known_error": "Seven anion vacancies' levels were 0.6 eV from measured ones on average; formation energies were 0.5 eV off for Schottky and Frenkel pairs, nearly all in halides, and a like calculation of neutral oxygen vacancies was 0.8 eV off."}, "caution": "Some of these results are doubtful; see the notes after them.", "values": {"host_band_gap_eV": 2.61, "stable_charges": [0], "transition_levels": [], "formation_energy_with_fermi_level_at_valence_band_top_eV": {"0": -0.29}, "formation_energy_with_fermi_level_in_mid_gap_eV": -0.29, "growth_for_these_energies": {"chemical_potentials_from_elements_at_0_K_eV": {"O": -2.56}, "in_equilibrium_with": ["the phases into which the crystal would decompose, in its place", "elemental C", "solid CH₄ from the Materials Project", "solid NH₃·H₂O", "solid H₂O from the Materials Project"]}}, "structure": {"cell": {"a": 5.79, "b": 8.641, "c": 14.872, "alpha": 74.18, "beta": 80.84, "gamma": 81.81}, "sites": [["C", "2i", 0.0065, 0.2433, 0.3173], ["C", "2i", 0.0254, 0.8387, 0.7533], ["C", "2i", 0.0552, 0.7647, 0.5233], ["C", "2i", 0.0635, 0.0219, 0.8786], ["C", "2i", 0.0952, 0.2975, 0.6312], ["C", "2i", 0.1114, 0.778, 0.358], ["C", "2i", 0.1157, 0.505, 0.1361], ["C", "2i", 0.1424, 0.0494, 0.1144], ["C", "2i", 0.148, 0.3171, 0.465], ["C", "2i", 0.1588, 0.1403, 0.1761], ["C", "2i", 0.173, 0.361, 0.3027], ["C", "2i", 0.1853, 0.8109, 0.4336], ["C", "2i", 0.1838, 0.6095, 0.0504], ["C", "2i", 0.2246, 0.3434, 0.5443], ["C", "2i", 0.2288, 0.9181, 0.7445], ["C", "2i", 0.251, 0.4678, 0.2112], ["C", "2i", 0.2479, 1.005, 0.8093], ["C", "2i", 0.3926, 0.6803, 0.0374], ["C", "2i", 0.4557, 0.548, 0.1982], ["C", "2i", 0.4736, 0.3493, 0.8894], ["H", "2i", 0.0478, 0.5481, 0.8533], ["H", "2i", 0.0757, 0.095, 0.9261], ["H", "2i", 0.0748, 0.6371, -0.0059], ["H", "2i", 0.1509, 0.3216, 0.6918], ["H", "2i", 0.2103, 0.8127, 0.2886], ["H", "2i", 0.2901, 0.0308, 0.0623], ["H", "2i", 0.3198, 0.1931, 0.1723], ["H", "2i", 0.3393, 0.8742, 0.4252], ["H", "2i", 0.3132, 0.293, 0.8974], ["H", "2i", 0.3393, 0.8782, 0.6265], ["H", "2i", 0.3814, 0.4043, 0.5348], ["H", "2i", 0.4048, 0.0656, 0.8002], ["H", "2i", 0.4481, 0.7608, 0.9699], ["H", "2i", 0.5105, 0.5276, 0.6731], ["O", "2i", 0.4129, 0.4714, 0.7319], ["O", "2i", 0.4048, 0.9165, 0.674], ["N", "2i", 0.1132, 0.805, 0.5981], ["N", "2i", 0.2521, 0.3814, 0.3771]], "relaxed_in": "r²SCAN+rVV10", "starting_structure": "a measured one from the Crystallography Open Database"}, "ground_state": {"method": "r²SCAN+rVV10", "program": "our DFT code", "energy_above_hull_meV_per_atom": 206, "magnetic_order": "none"}, "notes_on_the_results": {"notes": ["Its formation energy is below zero at every Fermi level, so either the crystal takes up this defect in bulk, or a competing phase that would limit it isn't listed.", "Charges from +2 to −2 were calculated, in a supercell of 152 atoms whose images lie 9.7 Å apart. There, at one mean-value k-point, away from Γ, VASP relaxed eight defect structures with PBEsol, and then, with r²SCAN+rVV10, the best at each charge that the defect held. A relaxation stops, often at its first step in the second functional, once it is predicted to gain under 4 meV more in the first or 8 meV in the second, and that gain is counted. One that runs out of steps may have up to 50 meV left. The size correction (after Kumagai and Oba) uses a static permittivity of 2.7 to 4.7 by axis. Of two sites it is on the one that is lowest at a charge of 0, by 0.01 eV in PBEsol. Its other charges were started only there, and on another site its levels may differ.", "Aligned by the mean electrostatic potential, HSE06's valence-band top lies 0.30 eV below r²SCAN+rVV10's, and its conduction-band bottom 0.35 eV above r²SCAN+rVV10's, whose gap is 1.97 eV with the supercell's settings. Unless it is said below, a deep level stays put while those edges move, so its depth changes by that edge's shift.", "The defect is neutral at every Fermi level, with no level in the gap.", "At a charge of 0, one H atom nearby moves 1.2 Å, into the empty site, and then has 1 C at 1.08 Å.", "By these energies the crystal can't form from H₂, N₂ and O₂ at 1000 K and 1 bar (−0.71 eV for H, −1.03 eV for N and −1.10 eV for O), so, of the growths that its competing phases allow, the one that needs the least of those gases is taken, whether or not it is the best. These energies put the crystal 206 meV per atom above its competing phases of other formulas, so it is taken as level with them, which narrows the chemical potentials' range or fixes them.", "No growth is in equilibrium with so unstable a crystal. Its own atoms' chemical potentials are on average 0.21 eV higher than those that are used, and one element's may be many times that, which would shift the formation energies, but not the levels.", "Only the nearest neighbours are listed, so longer bonds may be left out. HSE06 often makes so wide a gap too narrow, by a few tenths of an eV or, in the widest, by over 2 eV, so levels may lie further from one edge or both than is given, and one just inside the true gap may be missed. The edges' error also passes into the formation energies of charged states, and of those with a shallow or localised carrier.", "The remaining notes are on the crystal's structure and ground state.", "In our tests on crystals of molecules, so narrow a gap in r²SCAN+rVV10 was typically 25 to 40% narrower than HSE06's, which may itself be too narrow."]}, "run_times": {"this_property": ["Our DFT code, r²SCAN single point, 2 runs (76 atoms): 13 s (18 k-points) and 25 s (64 k-points) on 16 vCPUs (Intel Xeon).", "Our DFT code, r²SCAN single point with band energies, 3 runs (76 atoms): from 19 s (30 k-points, bands at 4 k-points) to 38 s (18 k-points, bands at 70 k-points) on 16 vCPUs (Intel Xeon), summing to 79 s.", "Our DFT code, HSE06 single point with band energies (76 atoms, 18 k-points, bands at 4 k-points): 6.3 min on 32 vCPUs (Intel Xeon).", "Our DFT code, r²SCAN DFPT Γ-point phonons, permittivity and Born charges with their ground state (76 atoms, 24 k-points, further k-points of its own for the field's response): 4.9 min on 16 vCPUs (Intel Xeon).", "pydefect, finite-size charge corrections, 6 runs: 2 to 3 s each on 4 vCPUs (Intel Xeon), summing to 13 s.", "Its runs, timed or not, include those on the perfect crystal, and any on an element, but not those behind its hull of competing phases."]}}